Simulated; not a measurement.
{"formula": "VPd3Cu2", "space_group": "P4/mmm", "property": "plasma frequency and Fermi velocity", "method": {"name": "r²SCAN", "program": "The DFT code and BoltzTraP2 26.3.1", "known_error": "In our tests on 28 metals, its plasma frequencies missed the measured ones by 13% in the median and were mostly too high, most of all in the magnets Fe and FeSn, at 1.7 and 2.6 times the measured."}, "notes": ["BoltzTraP2 interpolated the bands from 1440 irreducible k-points. The sums over the Fermi surface are at 300 K, without spin–orbit coupling, averaged over magnetic domains. The plasma frequency is Drude's, unscreened. All electrons are taken to have one mean free path λ, which isn't calculated. Correlations that make electrons heavier are left out.", "These are the figures of the magnetic order that is given, and can change much with that order.", "The remaining notes are on the crystal's structure and ground state.", "r²SCAN can give a metal moments that are too large, or that the real one lacks, and can choose the wrong order."], "caution": "The crystal's structure or ground state is in some doubt; see the notes after the results.", "structure": {"cell": {"a": 2.791, "c": 10.522}, "sites": [["V", "1a", 0, 0, 0], ["Pd", "1d", 0.5, 0.5, 0.5], ["Pd", "2h", 0.5, 0.5, 0.1731], ["Cu", "2g", 0, 0, 0.3399]], "relaxed_in": "r²SCAN", "starting_structure": "a calculated one from the Alexandria database"}, "values": {"plasma_frequency_eV": 4.01, "rms_fermi_velocity_1e5_m_per_s": 3.58, "resistivity_times_mean_free_path_1e-16_ohm_m2": 12.3, "lowest_plasma_frequency_eV": 2.95, "highest_plasma_frequency_eV": 4.44, "resistivity_times_mean_free_path_along_best_axis_1e-16_ohm_m2": 9.9, "resistivity_times_mean_free_path_along_worst_axis_1e-16_ohm_m2": 23.3}, "ground_state": {"method": "r²SCAN", "program": "dft", "energy_above_hull_meV_per_atom": 30, "magnetic_order": "antiferromagnetic"}, "notes_on_the_results": {"notes": ["The plasma frequency is 4.44 eV in the ab plane and 2.95 along c, with a root mean square of 4.01. On their own k-mesh, these sums have 0.65 states per eV and atom at the Fermi level.", "The resistivity times λ is 9.90 × 10⁻¹⁶ Ω m² in the ab plane and 23.3 along c, with a harmonic mean of 12.3.", "The remaining notes are on the crystal's structure and ground state.", "In its magnetic order, a distortion strains the crystal by up to 0.5%, which is averaged out in the structure that is given."]}, "run_times": {"this_property": ["r²SCAN single point with band energies, 12 runs (12 atoms, 546 k-points, spin-polarised): from 34 s (bands at 92 k-points) to 2.1 min (bands at 320 k-points) on 16 vCPUs (AMD EPYC), summing to 9.3 min.", "BoltzTraP2, band interpolation and Boltzmann transport, 4 runs (12 atoms, 24 bands): from 5 s (92 irreducible k-points) to 18 s (1,440 irreducible k-points) on 4 vCPUs (AMD EPYC), summing to 40 s.", "Together these used 2.5 vCPU-hours."]}}